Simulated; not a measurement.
{"formula": "EuGd2Te4", "space_group": "P2/m", "property": "magnetic ordering temperature, exchange couplings and magnons", "method": {"name": "r²SCAN+U (U = 5.4 eV on Eu and 6.6 eV on Gd) linear response, with a classical Monte Carlo", "program": "The DFT code and UppASD 6.0.2"}, "notes": ["The spins are turned slightly, with all the electrons free to relax, and the energy is mapped on E = −Σ J e·e over pairs of unit vectors, so a positive J favours parallel spins.", "The model leaves out anisotropy, which can hold a collinear order against a small gain.", "The Curie–Weiss temperature is much rougher than an ordering temperature, and can have the wrong sign where couplings compete.", "A coupling's neighbours are the number of such pairs that an atom of its first site has, on average.", "An element's sites are numbered as they come in the structure.", "The values leave out spin–orbit coupling.", "The remaining notes are on the crystal's structure and ground state.", "r²SCAN can make the volume of a compound of divalent Eu 5% too small."], "caution": "Some of these results are doubtful; see the notes after them.", "values": {"curie_temperature_K": null, "mean_field_temperature_K": null, "curie_weiss_temperature_K": -23, "model_keeps_the_order": false, "magnon_bandwidth_meV": null, "mean_spins_with_what_they_induce_μB": {"Eu": 6.99, "Gd1": 7.0, "Gd2": 7.0}, "chief_couplings": [{"pair": "Gd1–Gd2", "distance_Å": 4.39, "neighbours": 4, "J_meV": -0.26}, {"pair": "Eu–Eu", "distance_Å": 4.44, "neighbours": 2, "J_meV": 0.62}, {"pair": "Eu–Gd1", "distance_Å": 4.49, "neighbours": 4, "J_meV": 0.2}, {"pair": "Eu–Gd2", "distance_Å": 4.51, "neighbours": 2, "J_meV": 0.35}, {"pair": "Eu–Gd2", "distance_Å": 6.24, "neighbours": 2, "J_meV": -1.55}, {"pair": "Eu–Gd2", "distance_Å": 6.33, "neighbours": 4, "J_meV": -1.35}, {"pair": "Gd1–Gd1", "distance_Å": 4.44, "neighbours": 2, "J_meV": -0.43}]}, "structure": {"cell": {"a": 7.586, "b": 4.44, "c": 7.811, "beta": 108.26}, "sites": [["Eu", "1a", 0, 0, 0], ["Gd", "1f", 0, 0.5, 0.5], ["Gd", "1g", 0.5, 0, 0.5], ["Te", "2m", 0.2475, 0, 0.7367], ["Te", "2n", 0.261, 0.5, 0.2566]], "relaxed_in": "r²SCAN+rVV10", "starting_structure": "a calculated one, made by putting other elements into a structure from the Materials Project or the Crystallography Open Database and relaxing it with the learned potential PET-OMat"}, "ground_state": {"method": "r²SCAN+rVV10", "program": "dft", "energy_above_hull_meV_per_atom": 15, "magnetic_order": "ferromagnetic", "kind_of_order_is_decided_in_this_method": false}, "notes_on_the_results": {"notes": ["Europium's couplings are weak, so they can be sensitive to the PAW data, to the U, and to the orbitals on which that acts, which here are orthogonalised pseudo-atomic ones.", "In this calculation it is an insulator, with a gap of 0.36 eV. That is judged on a k-mesh, between whose points so narrow a gap may close.", "All of one atom's couplings add up to: Eu −5.73, Gd1 −2.26, Gd2 −9.93 meV. The model fades them out between 7 and 14 Å, and each sum is of the faded ones, though the chief couplings are given whole.", "Cooled in UppASD, the model ends in a spiral or canted state, 6.1 meV per spin below this order. In that state the Eu–Gd2 pairs at 6.24 Å that are parallel in this order have a mean cosine of −1.00, and the Eu–Gd2 pairs at 6.33 Å that are parallel in this order have a mean cosine of −1.00.", "In a classical Monte Carlo (UppASD) the cooled state orders at 24 K, against 34 K in mean field. Since that state isn't the collinear order that was calculated, neither of its temperatures is given as a value. Couplings from small turns may not hold so far from the calculated order, so they suggest only that turning some spins would lower it.", "The response is on a k-mesh of 120 points, with a smearing of 0.05 eV.", "The remaining notes are on the crystal's structure and ground state.", "The magnetic order is undecided, since the lowest states are too close to rank with confidence.", "r²SCAN puts europium's filled 4f states too high, which often closes a gap, and then makes its magnetic order unreliable. In that functional the crystal's electrons nearly fill whole bands, so the real one may well be a semiconductor.", "r²SCAN+rVV10 can choose the wrong magnetic order in a metal."]}, "run_times": {"this_property": ["r²SCAN+U single point (7 atoms, 54 k-points, spin-polarised, light settings): 14 s on 4 vCPUs (Intel Xeon).", "r²SCAN+U single point with exchange couplings (7 atoms, 120 k-points, spin-polarised): 8.2 min on 8 vCPUs (Intel Xeon).", "UppASD, classical Heisenberg Monte Carlo temperature scan with the model's ground state (3 spins and 205 couplings per cell, supercells of some thousands of spins): 2.1 min on 2 vCPUs (AMD EPYC).", "Together these used 70 vCPU-minutes."]}}